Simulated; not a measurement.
{"formula": "KLiMnO2", "space_group": "C2/m", "property": "electric field gradients and quadrupole couplings", "method": {"name": "r²SCAN+U (U = 1.7 eV on Mn)", "program": "dft", "known_error": "In our tests on 74 crystals, none a known magnet or with a U, 83 quadrupole couplings lay typically 10% from the measured ones, but small ones can be far off, and in four salts with nearly degenerate d orbitals Fe's Mössbauer splittings were mostly 1.6 to 3 times too large."}, "notes": ["The gradients are for atoms at rest. Vzz is the tensor's principal value of largest size. A coupling is the size of eQVzz/h, for the isotope's tabulated quadrupole moment Q (Stone, IAEA, INDC(NDS)-0833, 2021). A site's number counts its element's sites in the structure's order.", "The gradients are those of the magnetic state, whose order, uneven filling of the orbitals or slight distortion can give a site a gradient or an asymmetry that the structure's symmetry forbids. Where it makes a site's atoms differ, the largest is given. An NQR line leaves out the hyperfine field of that order, which would split it.", "The remaining notes are on the crystal's structure and ground state.", "In our tests on oxides of divalent Mn or Ni, the gap in r²SCAN with a U was mostly too narrow, by up to 1.8 eV.", "r²SCAN+U can choose the wrong magnetic order, or give one to a crystal that really has none."], "caution": "Some of these results are doubtful; see the notes after them.", "values": {"sites": {"K": {"Vzz_1e21_V_per_m2": -1.52, "asymmetry": 0.63, "isotope": "39K", "quadrupole_coupling_size_MHz": 2.22, "highest_NQR_line_MHz": 1.18}, "Li": {"Vzz_1e21_V_per_m2": 0.095, "asymmetry": 0.82, "isotope": "7Li", "quadrupole_coupling_size_MHz": 0.091, "highest_NQR_line_MHz": 0.051}, "Mn": {"Vzz_1e21_V_per_m2": 6.54, "asymmetry": 0.01, "Vzz_axis": "towards a neighbouring O", "isotope": "55Mn", "quadrupole_coupling_size_MHz": 52.2, "highest_NQR_line_MHz": 15.7}, "O1": {"Vzz_1e21_V_per_m2": -3.4, "asymmetry": 0.05, "isotope": "17O", "quadrupole_coupling_size_MHz": 2.1, "highest_NQR_line_MHz": 0.631}, "O2": {"Vzz_1e21_V_per_m2": 1.94, "asymmetry": 0.51, "isotope": "17O", "quadrupole_coupling_size_MHz": 1.2, "highest_NQR_line_MHz": 0.343}}}, "structure": {"cell": {"a": 11.075, "b": 3.377, "c": 8.339, "beta": 120.73}, "sites": [["K", "4i", 0.1586, 0, 0.1313], ["Li", "4i", 0.3375, 0, 0.5547], ["Mn", "4i", 0.0447, 0, 0.6832], ["O", "4i", 0.1626, 0, 0.5586], ["O", "4i", 0.4685, 0, 0.1935]], "relaxed_in": "r²SCAN+U (U = 1.7 eV on Mn)", "starting_structure": "a calculated one from the Materials Project"}, "ground_state": {"method": "r²SCAN+U", "program": "dft", "energy_above_hull_meV_per_atom": 0, "magnetic_order": "antiferromagnetic"}, "notes_on_the_results": {"notes": ["By Löwdin's projections, Mn's d orbitals hold 5.33 electrons, and dxy + dx²−y² − (dxz + dyz)/2 − dz² is +0.05, with z along the axis of Vzz. These counts move charge from anions to cations, so they compare only between sites with like neighbours, and to about 0.03 electron. A positive imbalance makes Vzz more positive, but uneven p orbitals, which aren't counted, often outweigh it.", "Where the asymmetry is near 1, Vzz's sign and axis say little.", "The remaining notes are on the crystal's structure and ground state.", "Learned potentials relaxed some other structures of this formula and put them higher, and DFT didn't calculate them, so one may still be lower."]}, "run_times": {"this_property": ["r²SCAN+U single point with electric field gradients (20 atoms, 168 k-points, spin-polarised): 25 s on 16 vCPUs (AMD EPYC).", "r²SCAN+U single point (20 atoms, 168 k-points, spin-polarised): 38 s on 16 vCPUs (AMD EPYC).", "Together these used 17 vCPU-minutes."]}}